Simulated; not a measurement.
{"formula": "Y2NiIrSi4", "space_group": "Amm2", "property": "Bader charges", "method": {"name": "r²SCAN, with Bader's analysis of the density", "program": "our DFT code", "known_error": "In our tests on over 100 crystals, our DFT code's and VASP's mean charges of an element differed by 0.01 e in the median, and by about 0.3 e at most, in perchlorates, where our DFT code's match a calculation with all the electrons."}, "notes": ["Sites are numbered by element in the order of the structure's list, and are given only where an element's atoms differ by 0.05 e or more.", "A Bader charge is not an oxidation state: in a salt it's usually smaller, and in an alloy it also counts how the atoms share the space.", "Our own script averages the atoms' charges, and gives any maximum of the density on a bond between two like atoms of a non-metal or metalloid to those atoms.", "Electrons between the atoms, as in an electride, count as an atom's unless the density has a maximum there.", "The values leave out spin–orbit coupling."], "structure": {"cell": {"a": 4.039, "b": 4.068, "c": 16.578}, "sites": [["Y", "2a", 0, 0, 0], ["Y", "2b", 0.5, 0, 0.2108], ["Ni", "2a", 0, 0, 0.778], ["Ir", "2b", 0.5, 0, 0.4241], ["Si", "2a", 0, 0, 0.3474], ["Si", "2a", 0, 0, 0.6434], ["Si", "2b", 0.5, 0, 0.5654], ["Si", "2b", 0.5, 0, 0.8474]], "relaxed_in": "r²SCAN", "starting_structure": "a calculated one from the Open Quantum Materials Database"}, "values": {"mean_charges_e": {"Y": 1.72, "Ni": -1.01, "Ir": -2.6, "Si": 0.04}, "charges_of_unlike_sites_e": {"Y1": 1.75, "Y2": 1.7, "Si1": 0.69, "Si2": -0.75, "Si3": -0.44, "Si4": 0.67}, "mean_basin_volumes_Å3": {"Y": 14.9, "Ni": 15.4, "Ir": 25.5, "Si": 16.4}}, "ground_state": {"method": "r²SCAN", "program": "our DFT code", "energy_above_hull_meV_per_atom": 23, "magnetic_order": "none"}, "run_times": {"this_property": ["Our DFT code, r²SCAN single point with Bader charges (8 atoms, 630 k-points): 34 s on 4 vCPUs (AMD EPYC)."]}}